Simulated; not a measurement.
{"formula": "Sr2YCu2CoO7", "space_group": "Ima2", "property": "effective masses", "method": {"name": "r²SCAN+U without spin–orbit coupling or phonons, as the bare bands' conductivity masses, averaged over each edge's carriers at 300 K", "program": "The DFT code and BoltzTraP2 26.3.1", "known_error": "We have no test on magnets, whose masses depend strongly on the functional and the U."}, "notes": ["A carrier's mass is the harmonic mean over directions.", "The distance to the next band is the least at one k-point, among the states within 0.1 eV of the edge.", "The moments are held in their order, which a real crystal may have lost at 300 K. Another order, even of nearly the same energy, can halve or double a heavy mass.", "Values are capped at 50 mₑ. A heavier mass is only rough, and the interpolation's noise can make it far too light.", "These masses can depend strongly on the U, and with the same U two codes differed by a quarter in one of our tests. Real carriers in such a crystal may hop as small polarons, which are left out.", "Coordinates of k are in the reciprocal axes of the conventional cell.", "The remaining notes are on the crystal's structure and ground state.", "r²SCAN binds monovalent Cu in oxides too weakly against divalent Cu and the metal, by about 0.1 eV for each Cu atom in our test against measurement. So it makes Cu₂O unstable against CuO and Cu, though the real one is stable.", "r²SCAN+U can choose the wrong magnetic order, or give one to a crystal that really has none."], "caution": "Some of these results are doubtful; see the notes after them.", "structure": {"cell": {"a": 22.833, "b": 5.439, "c": 5.383}, "sites": [["Sr", "8c", 0.1513, 0.0095, 0], ["Y", "4a", 0, 0, 0.0012], ["Cu", "8c", 0.0715, 0.5001, 0.0016], ["Co", "4b", 0.25, 0.5611, 0.9619], ["O", "4b", 0.25, 0.6142, 0.6071], ["O", "8c", 0.062, 0.2478, 0.2495], ["O", "8c", 0.0646, 0.7488, 0.2529], ["O", "8c", 0.1745, 0.0332, 0.5157]], "relaxed_in": "r²SCAN+U (U = 2.3 eV on Co)", "starting_structure": "a calculated one from the Materials Project"}, "values": {"electron_mass_mₑ": 1.1, "electron_masses_by_direction_mₑ": {"along c": 0.74, "along b": 0.74, "along a": "over 50"}, "electron_density_of_states_mass_mₑ": 2.5, "effective_density_of_conduction_states_at_300_K_per_cm3": 9.8e+19, "conduction_bottom_at": "zone-boundary point k = (0, 0.5, 0.5)", "distance_to_the_next_conduction_band_of_its_spin_eV": 0.0, "hole_mass_mₑ": 0.6, "hole_masses_by_direction_mₑ": {"along b": 0.35, "along c": 0.47, "along a": "over 50"}, "hole_density_of_states_mass_mₑ": 2.5, "effective_density_of_valence_states_at_300_K_per_cm3": 9.8e+19, "valence_top_at": "near k = (0.03, 0.52, 0.01)", "distance_to_the_next_valence_band_of_its_spin_eV": 0.0}, "ground_state": {"method": "r²SCAN+U", "program": "dft", "energy_above_hull_meV_per_atom": 9, "magnetic_order": "antiferromagnetic"}, "notes_on_the_results": {"notes": ["Electrons, whose edge lies at the zone-boundary point k = (0, 0.5, 0.5): 0.74 mₑ along c, 0.74 along b and 110 along a, with a harmonic mean of 1.10. Their density-of-states mass, with all bands and valleys, is 2.48 mₑ. At the edge's own wavevector, the next band of its spin lies 0.01 eV higher. Among the states within 0.1 eV of the edge, that vertical distance falls to zero.", "Holes, whose edge lies at a point near k = (0.03, 0.52, 0.01): 0.35 mₑ along b, 0.47 along c and over 710 along a, with a harmonic mean of 0.60. Their density-of-states mass, with all bands and valleys, is 2.49 mₑ. At the edge's own wavevector, the next band of its spin lies 0.02 eV lower. Among the states within 0.1 eV of the edge, that vertical distance falls to zero.", "The gap of these bands, 0.50 eV, is well under HSE06's, 2.82, but HSE06 can overstate the gaps of such compounds, so either may be the nearer.", "The real crystal may be a metal, without these band edges.", "The remaining notes are on the crystal's structure and ground state.", "One compound that might be among its lowest competing phases, Cu₃Co₂₁O₃₂ (from the Materials Project, space group R3m, with 56 atoms in its primitive cell), went uncalculated, so the energy above the hull may be too low.", "The crystal has moments on Cu, which has no U, and in our tests on such compounds the gap in r²SCAN+U was typically a third of HSE06's."]}, "run_times": {"this_property": ["r²SCAN+U single point with band energies, 7 runs (26 atoms, 147 k-points, spin-polarised): from 93 s (bands at 62 k-points) to 8.1 min (bands at 269 k-points) on 16 vCPUs (AMD EPYC), summing to 33 min.", "BoltzTraP2, band interpolation and Boltzmann transport (26 atoms, 10 bands, 840 irreducible k-points): 26 s on 4 vCPUs (Intel Xeon).", "Together these used 8.9 vCPU-hours."]}}